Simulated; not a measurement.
{"formula": "Ba5Cr5O14", "space_group": "P-3m1", "property": "surface energy and work function", "of": {"face": "(0 1 -1 1)", "terminations": ["Ba, with Ba at 0.46 Å and O at 0.67 Å beneath it as cut", "Ba, with O at 0.21 Å beneath it as cut"]}, "method": {"name": "r²SCAN on a slab", "program": "dft", "known_error": "In our r²SCAN tests on four faces of Fe and Ni, work functions were 0.25 to 1.0 eV too low, and Fe's mean surface energy matched measurement; other magnets' are untested."}, "notes": ["The slab was started in the crystal's magnetic order, and no other was tried at the face.", "The surface stress is rough: in our test on one face of a metal, it went from 0.8 to 1.9 N/m with the mesh and the thickness.", "The moments are sizes, for each element's outermost atoms, however deep those lie. Each is within a sphere whose radius is about 0.4 of its atom's shortest bond, so a change in that bond at the face changes the value by that alone.", "The cut breaks 26.9 Ba–O (2.66 to 3.31 Å) and 2.7 Cr–O (2.07 Å) bonds per nm², for the two new faces together.", "The slab's two sides differ, so its energy and stress are their means, and any pair of numbers is in the order of the terminations.", "The slab's atoms weren't shaken in DFT, so any distortion that orders the orbitals at the face may have been missed. In our tests with a U on six faces whose ions have a choice of orbitals, shaking lowered two surface energies, by 12 and 23%.", "The slab is bare and stoichiometric. A learned potential (PET-OMat) chose its cut and starting positions, from which r²SCAN relaxed it, with its middle held. A reconstruction may have been missed, and no other thickness was tried.", "The remaining notes are on the crystal's structure and ground state.", "Without a U, r²SCAN can turn an insulating oxide or halide with moments into a metal.", "r²SCAN can give a metal moments that are too large, or that the real one lacks, and can choose the wrong order."], "caution": "Some of these results are doubtful; see the notes after them.", "structure": {"cell": {"a": 5.73, "c": 11.968}, "sites": [["Ba", "1a", 0, 0, 0], ["Ba", "2d", "1/3", "2/3", 0.2326], ["Ba", "2d", "1/3", "2/3", 0.5738], ["Cr", "1b", 0, 0, 0.5], ["Cr", "2c", 0, 0, 0.292], ["Cr", "2d", "1/3", "2/3", 0.8652], ["O", "2d", "1/3", "2/3", 0.0055], ["O", "6i", 0.1511, 0.8489, 0.3953], ["O", "6i", 0.1677, 0.8323, 0.8102]], "relaxed_in": "r²SCAN", "starting_structure": "a calculated one from the Materials Project", "slab": {"atoms": 72, "thickness_A": 13.8, "surface_cell": {"a": 5.73, "b": 13.27, "gamma": 102.5}}}, "values": {"mean_surface_energy_J_per_m2": 0.89, "work_function_eV": [1.76, 2.89], "mean_tensile_surface_stress_averaged_over_directions_N_per_m": 0.3, "outer_atoms_move_out_from_slab_middle_A": [{"Ba": -0.53}, {"Ba": -0.21}], "moment_within_spheres_of_topmost_atoms_μB": [{"Cr": 2.18}, {"Cr": 2.19}], "their_moment_within_spheres_in_the_crystal_μB": [{"Cr": 2.26}, {"Cr": 2.26}]}, "ground_state": {"method": "r²SCAN", "program": "dft", "energy_above_hull_meV_per_atom": 0, "magnetic_order": "ferrimagnetic", "kind_of_order_is_decided_in_this_method": false}, "notes_on_the_results": {"notes": ["Those differ slightly, which adds to the error of any difference between the runs, and can by itself fail a check.", "In r²SCAN+U (U = 1 eV on Cr) the crystal has a gap of 0.21 eV. Here it's relaxed and cut without the U, which our slabs keep only for closed shells, or for magnets with a clear gap. The slab's d or f electrons may still have settled in other orbitals than the crystal's, which isn't checked directly.", "The remaining notes are on the crystal's structure and ground state.", "The ground state's Fermi level lies about 0.1 eV below a gap of about 1.5 eV, with 1 hole between them for every 24 atoms. A functional without exact exchange, or a high symmetry, can spread out a carrier that the real crystal traps."]}, "run_times": {"this_property": ["The learned potential PET-OMat, first guess at the structure, which DFT may not use (24 atoms): 14 s on 4 vCPUs (AMD EPYC).", "The learned potential PET-OMat, screening and relaxations of candidate slabs, 5 runs: from 76 s (at most 96 atoms, 1 face) to 4.3 min (at most 96 atoms, 11 faces) on 16 vCPUs, summing to 15 min.", "r²SCAN relaxation in a fixed cell, 3 runs (72 atoms, spin-polarised, cell with vacuum): from 3.7 min (28 k-points, 7 steps) to 8.1 min (21 k-points, 7 steps) on 16 vCPUs (AMD EPYC), summing to 17 min.", "r²SCAN single point, 6 runs (spin-polarised): from 38 s (24 atoms, 600 k-points) to 9.0 min (72 atoms, 50 k-points, cell with vacuum) on 16 vCPUs (AMD EPYC), summing to 22 min.", "r²SCAN relaxation in a fixed cell (24 atoms, 49 k-points, spin-polarised, cell with vacuum, 7 steps): 4.0 min on 16 vCPUs (AMD EPYC).", "r²SCAN single point (24 atoms, 100 k-points, spin-polarised, cell with vacuum): 78 s on 16 vCPUs (AMD EPYC).", "Together these used 16 vCPU-hours.", "These runs were for 4 cuts of its faces together."]}}